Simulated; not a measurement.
{"formula": "Li2UBr6", "space_group": "P-31c", "property": "magnetic ground state among collinear orders", "method": {"name": "r²SCAN+rVV10", "program": "dft", "known_error": "On compounds of Ce, Yb and the actinides in our tests, it told rightly whether a magnet has a net moment or is an antiferromagnet in 29 of 41, and gave moments to 30 of 43 that have no magnetic order."}, "notes": ["The moments are spins alone, and a site's is that within a sphere whose radius is about 0.4 of its atom's shortest bond.", "The values with spin–orbit coupling rest on a further run, with no atom moved and the spins started along c. All the others leave it out.", "A partly filled 5f shell has several states in r²SCAN, and a calculation can end in one that is up to 0.1 eV per atom above the lowest, with another gap and another ranking of the magnetic orders.", "The moments on uranium are the spins alone, without the orbital moment, which opposes the spin and is usually as large or larger. The real moments on uranium, and their order, may be quite different, or they may vanish.", "r²SCAN puts the filled 5f levels of uranium too high and the empty ones too low, so the real gap may be much wider than r²SCAN's, as it was by 1.5 to 2 eV in our tests of three dioxides."], "caution": "Some of these results are doubtful; see the notes after them.", "values": {"magnetic_order": "ferromagnetic", "kind_of_order_is_decided_in_this_method": false, "net_moment_μB_per_formula_unit": 2.0, "magnetisation_T": 0.091, "site_moments_μB": {"U": 1.96}, "with_spin_orbit": {"sizes_of_spin_moments_μB": {"U": 1.84}, "net_spin_moment_μB_per_formula_unit": 1.9}, "without_it_on_the_same_k_points": {"sizes_of_spin_moments_μB": {"U": 1.96}, "net_spin_moment_μB_per_formula_unit": 2.0}, "list_of_orders_from_another_structure_or_filling": [{"order": "spins opposed in 2/3 of the U–U pairs at 6.86 Å and 2/3 at 7.41 Å", "energy_meV_per_magnetic_atom": -288}, {"order": "spins opposed in 2/3 of the U–U pairs at 6.86 Å and 1/3 at 7.41 Å", "energy_meV_per_magnetic_atom": -288}, {"order": "spins opposed in 2/3 of the U–U pairs at 6.86 Å and half at 7.41 Å", "energy_meV_per_magnetic_atom": -288}, {"order": "spins opposed in none of the U–U pairs at 6.86 Å and half at 7.41 Å", "energy_meV_per_magnetic_atom": -25}, {"order": "parallel spins", "energy_meV_per_magnetic_atom": 0}]}, "structure": {"cell": {"a": 6.85, "c": 12.575}, "sites": [["Li", "2a", 0, 0, 0.25], ["Li", "2c", "1/3", "2/3", 0.25], ["U", "2d", "2/3", "1/3", 0.25], ["Br", "12i", 0.0046, 0.3332, 0.127]], "relaxed_in": "r²SCAN+rVV10", "starting_structure": "a calculated one from the Open Quantum Materials Database"}, "ground_state": {"method": "r²SCAN+rVV10", "program": "dft", "energy_above_hull_meV_per_atom": 0}, "notes_on_the_results": {"notes": ["By their coarse meshes of k-points, the list's energies can be several meV off.", "The magnetic order is undecided, since the lowest states are too close to rank with confidence. One of them has opposed spins and no net moment, and the values are for another.", "This is the lowest state found from nine collinear starts. The list's distances and energies, per U, are from rougher runs with fewer k-points, on the structure to which parallel spins first relaxed. With the two compared states relaxed and with the full k-points, the best other state lies 0.2 meV per U higher. The list leaves out further states, from +3.6 up. In the list, the states at −25 and 0 are metals.", "Parallel spins gain 292 meV per U on leaving the crystal's symmetry, under which the electrons share a degenerate level's orbitals equally. That comes from filling some of those orbitals rather than others, together with the distortion, and mostly from the filling if the atoms hardly move.", "Spin–orbit coupling, which the search of orders leaves out, splits an f shell's levels by itself, so the real crystal may gain nothing by distorting.", "A distortion to a lower symmetry strains the crystal by up to 0.5% and shifts atoms by up to 0.01 Å, which is averaged out in the structure that is given.", "The list is from before parallel spins gained 292 meV per U, so its differences hold much of that gain, and aren't couplings of the spins.", "Its bands have no values with spin–orbit coupling, which may change them markedly. The further runs for the coupling were in a smaller cell, of 18 atoms, in which the one without the coupling has nearly the same energy per atom as the larger cell.", "The bands are those of the cell of 36 atoms that gives the energy. It is made of copies or near copies of a smaller one, of 18 atoms, but a fresh run in that ended 4.2 meV per atom higher, with a gap of 0.96 eV on its own k-mesh. Such a difference can come from another state of the electrons, from a slight distortion that is lost, or from the k-mesh.", "A further start on the same structure and k-points, with the DFT code's light search for a lower state, ended 1.8 meV per atom higher. That search tries few states, and is no full test of this one's stability, so there may be a lower one, with other bands."]}}